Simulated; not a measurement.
{"formula": "YAgIn", "space_group": "P-6m2", "property": "plasma frequency and Fermi velocity", "method": {"name": "r²SCAN", "program": "The DFT code and BoltzTraP2 26.3.1", "known_error": "In our tests on 28 metals, its plasma frequencies missed the measured ones by 13% in the median and were mostly too high, most of all in the magnets Fe and FeSn, at 1.7 and 2.6 times the measured."}, "notes": ["BoltzTraP2 interpolated the bands from 240 irreducible k-points. The sums over the Fermi surface are at 300 K, without spin–orbit coupling. The plasma frequency is Drude's, unscreened. All electrons are taken to have one mean free path λ, which isn't calculated. Correlations that make electrons heavier are left out."], "structure": {"cell": {"a": 4.799, "c": 3.545}, "sites": [["Y", "1a", 0, 0, 0], ["Ag", "1d", "1/3", "2/3", 0.5], ["In", "1f", "2/3", "1/3", 0.5]], "relaxed_in": "r²SCAN", "starting_structure": "a calculated one from the Alexandria database"}, "values": {"plasma_frequency_eV": 4.78, "rms_fermi_velocity_1e5_m_per_s": 5.67, "resistivity_times_mean_free_path_1e-16_ohm_m2": 13.5, "lowest_plasma_frequency_eV": 3.98, "highest_plasma_frequency_eV": 6.07, "resistivity_times_mean_free_path_along_best_axis_1e-16_ohm_m2": 8.12, "resistivity_times_mean_free_path_along_worst_axis_1e-16_ohm_m2": 20.3}, "ground_state": {"method": "r²SCAN", "program": "dft", "energy_above_hull_meV_per_atom": 12, "magnetic_order": "none"}, "notes_on_the_results": {"notes": ["The plasma frequency is 3.98 eV in the ab plane and 6.07 along c, with a root mean square of 4.78. On their own k-mesh, these sums have 0.64 states per eV and atom at the Fermi level.", "The resistivity times λ is 20.3 × 10⁻¹⁶ Ω m² in the ab plane and 8.12 along c, with a harmonic mean of 13.5.", "The remaining notes are on the crystal's structure and ground state.", "The crystal lies 12 meV per atom above another structure of this formula, one built by analogy with a form of YAuIn, in space group P-62m."]}, "run_times": {"this_property": ["r²SCAN single point with band energies, 3 runs (3 atoms, 704 k-points): from 18 s (bands at 98 k-points) to 29 s (bands at 320 k-points) on 4 vCPUs (Intel Xeon), summing to 68 s.", "BoltzTraP2, band interpolation and Boltzmann transport, 2 runs (3 atoms, 4 bands): 9 s (98 irreducible k-points) and 10 s (240 irreducible k-points) on 4 vCPUs (Intel Xeon).", "Together these used 5.8 vCPU-minutes."]}}